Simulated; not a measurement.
{"formula": "TaFeCoGa", "space_group": "F-43m", "property": "surface energy and work function", "of": {"face": "(1 1 1)", "terminations": ["0.25 Co (out of Co), with Ta at 0.85 Å beneath it as cut", "0.75 Co (out of Co), with Ga at 0.86 Å beneath it as cut"]}, "method": {"name": "r²SCAN on a slab", "program": "dft", "known_error": "In our r²SCAN tests on four faces of Fe and Ni, work functions were 0.25 to 1.0 eV too low, and Fe's mean surface energy matched measurement; other magnets' are untested."}, "notes": ["The slab was started in the crystal's magnetic order, and no other was tried at the face.", "The surface stress is rough: in our test on one face of a metal, it went from 0.8 to 1.9 N/m with the mesh and the thickness.", "The moments are sizes, for each element's outermost atoms, however deep those lie. Each is within a sphere whose radius is about 0.4 of its atom's shortest bond, so a change in that bond at the face changes the value by that alone.", "The cut shares one plane's atoms unevenly between the two sides, and a face that ends in a whole plane can have very different values.", "The cut breaks 19.7 Fe–Co (2.89 to 3.00 Å), 19.7 Ta–Ga (2.89 to 3.00 Å), 16.4 Ta–Co (2.57 Å), 9.9 Co–Ga (2.57 Å), 6.6 Fe–Ga (2.57 Å) and 6.6 Ta–Fe (2.57 Å) bonds per nm², for the two new faces together.", "The slab's two sides differ, so its energy and stress are their means, and any pair of numbers is in the order of the terminations.", "The slab is bare and stoichiometric. A learned potential (PET-OMat) chose its cut and starting positions, from which r²SCAN relaxed it, with its middle held. A reconstruction may have been missed, and no other thickness was tried.", "The values leave out spin–orbit coupling.", "The remaining notes are on the crystal's structure and ground state.", "r²SCAN puts the magnetic metals Cr, Fe and Co too low in energy beside many of their compounds, so one that has been made can seem unstable, most of all where that element is among its competing phases.", "r²SCAN can give a metal moments that are too large, or that the real one lacks, and can choose the wrong order."], "caution": "The crystal's structure or ground state is in some doubt; see the notes after the results.", "structure": {"cell": {"a": 5.929}, "sites": [["Ta", "4a", 0, 0, 0], ["Fe", "4c", 0.25, 0.25, 0.25], ["Co", "4d", 0.75, 0.75, 0.75], ["Ga", "4b", 0.5, 0.5, 0.5]], "relaxed_in": "r²SCAN", "starting_structure": "a calculated one from the Open Quantum Materials Database", "slab": {"atoms": 64, "thickness_A": 13.7, "surface_cell": {"a": 7.17, "b": 8.49, "gamma": 90.0}}}, "values": {"mean_surface_energy_J_per_m2": 2.84, "work_function_eV": [3.83, 4.0], "mean_tensile_surface_stress_averaged_over_directions_N_per_m": 2.2, "outer_atoms_move_out_from_slab_middle_A": [{"Co": -0.14}, {"Co": -0.18}], "moment_within_spheres_of_topmost_atoms_μB": [{"Co": 1.78, "Fe": 1.64}, {"Co": 1.8, "Fe": 2.33}], "their_moment_within_spheres_in_the_crystal_μB": [{"Co": 1.25, "Fe": 1.56}, {"Co": 1.25, "Fe": 1.56}]}, "ground_state": {"method": "r²SCAN", "program": "dft", "energy_above_hull_meV_per_atom": 30, "magnetic_order": "antiferromagnetic"}, "notes_on_the_results": {"notes": ["Another cut of this face gives 2.71 J/m², as the mean of its two sides.", "Another cut of this face gives 2.63 J/m², as the mean of its two sides.", "The remaining notes are on the crystal's structure and ground state.", "In its magnetic order, a distortion strains the crystal by up to 2.6%, which is averaged out in the structure that is given."]}, "run_times": {"this_property": ["The learned potential PET-OMat, first guess at the structure, which DFT may not use (16 atoms): 10 s on 4 vCPUs (AMD EPYC).", "The learned potential PET-OMat, screening and relaxations of candidate slabs, 3 runs (at most 96 atoms): from 24 s to 58 s (both of those: 1 face) on 16 vCPUs, summing to 2.3 min.", "r²SCAN relaxation in a fixed cell, 6 runs (spin-polarised, cell with vacuum): from 3.1 min (32 atoms, 36 k-points, 6 steps) to 21 min (64 atoms, 30 k-points, 6 steps) on 16 vCPUs (Intel Xeon), summing to 66 min.", "r²SCAN single point, 9 runs (spin-polarised): from 71 s (32 atoms, 81 k-points, cell with vacuum) to 19 min (64 atoms, 56 k-points, cell with vacuum) on 16 vCPUs (Intel Xeon), summing to 53 min.", "Together these used 32 vCPU-hours.", "These runs were for 6 cuts of its faces together."]}}